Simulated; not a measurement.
{"material": "amorphous La₄₀Ta₃₆Nb₂₄ oxide", "family": "optical oxide films and glasses", "design": {"base": "Ta", "second": "Nb", "second_percent": 24, "third": "La", "third_percent": 40, "fourth": null, "fourth_percent": 0}, "nominal_atomic_percent": {"La": 12.9, "Nb": 7.74, "O": 67.74, "Ta": 11.61}, "method": "One cell of this glass, which learned potentials quenched from the melt and DFT then relaxed. One cell's values scatter about the glass's. Springs kept the hot anions from pairing. So fast a quench leaves more disorder than a real glass has, and the composition may really crystallise or unmix. VASP then calculated the cells in r²SCAN+rVV10 at one k-point, without spin. A cell counts as relaxed if no force is over 0.15 eV/Å. A learned potential proposes how the ions follow a strain or a field, and directions in which it slides are pinned. That can leave one cell's modulus a fifth too high. The moduli are Voigt's averages, an upper bound. Neighbours are counted within 1.32 times the cation's usual distance to its three nearest anions, and their means are over the cations. The mean bond length averages each kind of bond's median. The formation energy is from the elements' crystals and molecules, whose runs had their own cutoff and k-meshes, with no correction. The electrons' responses are plain r²SCAN's. The spectrum is of independent electrons on a finer mesh, with the empty bands raised by HSE06's shift. Tauc's line is fitted where α is 30,000 to 200,000 per cm, and no gap is given where it ends well below the cells' lowest transitions. The index is at 633 nm, from ε∞ in a finite field, with that spectrum's dispersion.", "check_against_measurements": {"summary": "Against measurements on dense films and bulk glasses of oxides and oxynitrides, this method's mean error, and its root-mean-square error in a change, were: density 1% low and 5% (45 cases); Young's modulus 18% low and 21% (29 cases); index 1% high and 3% (34 cases); dielectric constant κ 3% low and 37% (76 cases); Tauc gap 13% low and 23% (31 cases, and 1 with no value). Over amorphous materials of all sorts, they were 1% high and 2% for 50 bond lengths, and 1% high and 13% for 53 coordination numbers. No formation energy or thermal conductivity was compared.", "properties": {"density": {"bar": "met", "least_change_taken_as_resolved": "12%"}, "Young's modulus": {"bar": "missed, with an error in a change of 21% (23% among films), against a bar of 11% and 64% for predicting no change", "least_change_taken_as_resolved": "26%"}, "refractive index": {"bar": "missed, with an error in a change of 4.1% among films, against a bar of 3.5% and 19% for predicting no change", "least_change_taken_as_resolved": "7%"}, "dielectric constant κ": {"bar": "missed, with an error in a change of 37% (45% among films), against a bar of 15% and 90% for predicting no change", "least_change_taken_as_resolved": "57%"}, "Tauc gap": {"bar": "missed, with an error in a change of 23%, against a bar of 9% and 39% for predicting no change", "least_change_taken_as_resolved": "26%"}, "mean bond length": {"bar": "missed, with an error in a change of 2.7% among films, against a bar of 2% and 22% for predicting no change", "least_change_taken_as_resolved": "4%"}, "mean coordination number": {"bar": "missed, with an error in a change of 13% (15% among films), against a bar of 10% and 69% for predicting no change", "least_change_taken_as_resolved": "17%"}}}, "known_limit": "In the comparison with measurements, five of nine films with much La or Zr had a calculated κ of 1.6 to 1.8 times the measured one, though two of LaLuO₃ had a third too little. So a rise in κ that comes from adding either may not be real.", "atoms_in_the_cell": {"La": 13, "Nb": 8, "O": 67, "Ta": 11}, "density_g_per_cm3": 6.432, "youngs_modulus_gpa": 82.433, "mean_coordination": 6.25, "mean_bond_length_angstrom": 2.228, "formation_energy_ev_per_atom": -3.314, "static_dielectric_constant": 20.157, "refractive_index": 2.077, "tauc_gap_ev": 4.652, "bulk_modulus_gpa": 80.846, "shear_modulus_gpa": 30.989, "electronic_dielectric_constant": 4.156, "hse06_gap_between_levels_at_gamma_ev": 4.836, "failures": [], "structure_from_the_learned_potential": {"cubic_cell_side_angstrom": 11.392, "positions_angstrom": {"La": [[6.356, 10.708, 0.764], [10.763, 1.211, 0.603], [10.967, 0.153, 8.426], [5.545, 5.387, 4.131], [2.586, 3.287, 5.52], [6.379, 10.695, 7.667], [8.004, 5.791, 9.168], [9.614, 7.399, 1.454], [4.192, 6.654, 7.635], [11.353, 7.377, 8.395], [9.7, 5.516, 5.315], [0.174, 0.329, 4.498], [2.798, 1.315, 1.956]], "Nb": [[5.685, 6.915, 0.039], [6.985, 2.795, 11.09], [5.851, 3.01, 7.148], [8.124, 10.554, 4.199], [4.83, 9.644, 4.162], [1.456, 9.269, 2.707], [1.477, 6.427, 4.541], [2.888, 0.073, 10.086]], "O": [[5.489, 11.366, 4.919], [2.102, 5.357, 1.554], [2.368, 7.605, 3.412], [11.283, 5.708, 0.655], [5.368, 7.895, 4.62], [10.157, 9.367, 8.457], [4.149, 4.049, 7.352], [9.551, 7.485, 10.175], [9.998, 11.015, 10.51], [5.262, 5.976, 1.893], [5.888, 8.327, 7.341], [2.144, 1.535, 4.188], [5.1, 1.158, 2.46], [9.238, 0.359, 5.402], [10.643, 2.328, 7.057], [7.335, 9.761, 9.58], [2.203, 8.157, 7.546], [8.604, 7.051, 7.035], [1.369, 7.526, 10.396], [3.073, 5.743, 5.363], [0.472, 5.054, 9.699], [5.445, 3.514, 9.341], [1.61, 10.353, 9.145], [11.145, 6.374, 3.37], [0.67, 9.443, 4.317], [3.735, 6.245, 0.001], [4.069, 11.203, 0.082], [10.936, 2.32, 9.77], [5.58, 3.662, 0.638], [9.746, 4.303, 2.529], [7.57, 9.464, 5.687], [10.132, 1.484, 2.887], [5.34, 1.434, 7.724], [6.867, 3.344, 3.408], [8.257, 2.356, 1.103], [8.54, 0.709, 7.931], [1.68, 3.403, 7.886], [6.983, 1.773, 5.829], [0.288, 8.541, 1.533], [10.185, 4.992, 7.745], [7.466, 6.441, 0.264], [3.813, 3.8, 2.911], [1.248, 11.107, 6.659], [1.055, 11.145, 2.293], [4.982, 3.027, 5.244], [8.564, 9.293, 0.606], [5.476, 8.67, 0.323], [0.749, 2.95, 1.634], [3.531, 9.947, 2.873], [5.774, 6.548, 9.569], [8.194, 3.758, 10.118], [1.576, 0.761, 11.206], [6.097, 5.842, 6.424], [3.69, 9.752, 5.776], [7.716, 3.488, 7.439], [7.623, 0.939, 3.384], [6.537, 9.875, 3.117], [0.353, 6.729, 5.995], [1.107, 4.5, 4.082], [6.635, 1.093, 10.57], [3.135, 1.696, 9.182], [9.413, 9.749, 3.343], [3.097, 3.653, 11.142], [7.786, 6.58, 4.455], [9.159, 3.174, 4.903], [4.023, 10.521, 8.471], [2.885, 5.405, 9.238]], "Ta": [[4.008, 4.631, 1.268], [8.749, 2.742, 3.026], [5.894, 1.698, 4.037], [0.301, 4.667, 2.197], [3.535, 3.567, 9.217], [7.081, 7.539, 6.058], [1.757, 5.888, 10.944], [9.043, 9.385, 10.139], [8.764, 1.961, 6.586], [11.32, 3.645, 8.522], [2.598, 9.959, 7.317]]}}, "structure_relaxed_by_dft": {"cubic_cell_side_angstrom": 11.315, "positions_angstrom": {"La": [[6.313, 10.639, 0.791], [10.679, 1.205, 0.606], [10.834, 0.153, 8.356], [5.483, 5.396, 4.13], [2.499, 3.347, 5.43], [6.318, 10.66, 7.675], [7.89, 5.715, 9.032], [9.516, 7.254, 1.412], [4.147, 6.644, 7.59], [11.205, 7.312, 8.307], [9.676, 5.506, 5.225], [0.159, 0.094, 4.449], [2.754, 1.262, 2.011]], "Nb": [[5.657, 6.841, 0.07], [6.956, 2.757, 10.954], [5.785, 3.035, 7.091], [8.116, 10.526, 4.204], [4.818, 9.612, 4.154], [1.564, 9.041, 2.533], [1.434, 6.671, 4.484], [2.865, 0.044, 10.049]], "O": [[5.459, 0.01, 4.9], [2.085, 5.259, 1.512], [2.516, 7.393, 3.06], [11.205, 5.665, 0.644], [5.368, 7.867, 4.623], [10.001, 9.313, 8.392], [4.091, 4.093, 7.273], [9.463, 7.408, 10.114], [9.91, 10.927, 10.463], [5.255, 5.88, 1.898], [5.855, 8.307, 7.309], [2.021, 1.512, 4.226], [5.076, 1.132, 2.428], [9.208, 0.394, 5.402], [10.6, 2.315, 7.01], [7.225, 9.684, 9.592], [2.166, 8.081, 7.496], [8.591, 7.038, 7.005], [1.387, 7.522, 10.297], [2.985, 5.899, 5.328], [0.459, 5.037, 9.631], [5.439, 3.497, 9.218], [1.551, 10.301, 9.075], [11.063, 6.441, 3.303], [0.878, 8.894, 4.256], [3.717, 6.184, 0.036], [4.046, 11.07, 0.109], [10.869, 2.287, 9.726], [5.56, 3.599, 0.601], [9.676, 4.333, 2.515], [7.569, 9.45, 5.702], [10.08, 1.469, 2.897], [5.2, 1.45, 7.586], [6.827, 3.371, 3.38], [8.212, 2.325, 1.08], [8.442, 0.76, 7.899], [1.693, 3.378, 7.843], [6.927, 1.818, 5.777], [0.328, 8.443, 1.378], [10.111, 4.949, 7.67], [7.432, 6.309, 0.26], [3.742, 3.714, 2.903], [1.136, 10.925, 6.582], [1.075, 10.932, 2.339], [4.907, 3.065, 5.188], [8.507, 9.216, 0.663], [5.457, 8.581, 0.432], [0.743, 2.907, 1.706], [3.566, 9.885, 2.82], [5.705, 6.53, 9.514], [8.199, 3.699, 10.008], [1.567, 0.733, 11.195], [6.101, 5.813, 6.435], [3.653, 9.713, 5.74], [7.664, 3.527, 7.383], [7.58, 0.968, 3.38], [6.558, 9.824, 3.135], [0.259, 6.765, 5.971], [1.042, 4.637, 4.111], [6.588, 1.057, 10.436], [3.106, 1.664, 9.152], [9.512, 9.798, 3.42], [3.089, 3.593, 11.046], [7.737, 6.57, 4.417], [9.113, 3.173, 4.876], [3.983, 10.427, 8.459], [2.859, 5.384, 9.19]], "Ta": [[3.989, 4.551, 1.252], [8.704, 2.739, 2.988], [5.845, 1.747, 4.005], [0.334, 4.645, 2.223], [3.482, 3.544, 9.117], [7.066, 7.532, 6.029], [1.729, 5.875, 10.866], [8.951, 9.301, 10.1], [8.707, 2.021, 6.546], [11.24, 3.616, 8.472], [2.545, 9.878, 7.292]]}}, "run_times": ["melt and quench on the learned potential PET-MAD-S 1.6 (with VASP's single points, to correct its pressure), 6 runs (99 to 100 atoms): 4,170 to 5,078 s each on 4 vCPUs (Intel Xeon).", "r²SCAN+rVV10 relaxation in VASP, 6 runs (99 to 100 atoms): 1,558 to 4,503 s each on 16 vCPUs (AMD EPYC).", "r²SCAN response to a field in VASP, 4 runs (99 to 100 atoms): 3,060 to 4,187 s each on 16 vCPUs (AMD EPYC, Intel Xeon).", "r²SCAN+rVV10 force constants in VASP, 4 runs (99 to 100 atoms): 716 to 1,283 s each on 16 vCPUs (AMD EPYC, Intel Xeon).", "r²SCAN+rVV10 elastic constants in VASP, 6 runs (99 to 100 atoms): 1,280 to 1,874 s each on 16 vCPUs (AMD EPYC, Intel Xeon).", "HSE06 levels in VASP, 4 runs (99 to 100 atoms): 424 to 505 s each on 16 vCPUs (AMD EPYC).", "r²SCAN optical spectrum in VASP, 4 runs (99 to 100 atoms): 866 to 1,500 s each on 16 vCPUs (AMD EPYC, Intel Xeon)."]}